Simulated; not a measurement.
{"formula": "CuBSe2", "space_group": "C2/m", "property": "Seebeck coefficient against doping and temperature", "of": {"carriers": "electrons"}, "method": {"name": "Boltzmann equation at a constant relaxation time, on r²SCAN's bands with spin–orbit coupling", "program": "The DFT code and BoltzTraP2 26.3.1", "known_error": "In our tests on six undoped semimetals at 300 K, it had the wrong sign in four, and missed the measured coefficients by 9 to 177 μV/K. In later tests with the DFT code on ScAs and WSi₂, whose bands overlap by over 1 eV, it had the right signs, and missed their small coefficients by up to 7 μV/K. Our only test on a doped crystal whose bands overlap by over 0.1 eV in r²SCAN was Cu₃SbSe₄, which is really a semiconductor, and there it missed measured coefficients by up to 340 μV/K."}, "notes": ["BoltzTraP2 interpolated the bands from 619 k-points that symmetry leaves distinct, and misses further points near the edges by about 8 meV.", "Each mass is that of one parabolic band with as many electrons and the same conductivity or Seebeck coefficient. Those are of the electrons alone, and count the undoped crystal's own among them.", "The values without an axis are for grains of all orientations side by side. In so low a symmetry the axes are the conductivity's principal ones, which are found anew at each doping and temperature.", "While one sign of carrier conducts, the coefficient depends on how the relaxation time changes with energy, and not on its length. The second set of values has scattering in proportion to the density of states, which in doped crystals missed measurements by more, nearly always falling short, and sometimes had the wrong sign. Among undoped semimetals it had the measured sign in CoSi, NbP, NbAs, TaAs and ScAs, but on r²SCAN's bands not in Fe₂VAl.", "Doping only moves the Fermi level in the static crystal's bands, which is crude at 10²¹ per cm³. Phonon drag and polarons are left out, and whether the crystal can be so doped or so heated isn't calculated.", "The remaining notes are on the crystal's structure and ground state.", "r²SCAN puts Cu's and Ag's filled d levels too high, so such a compound's gap is typically 0.6 to 1.1 eV too narrow, and can close."], "caution": "Some of these results are doubtful; see the notes after them.", "structure": {"cell": {"a": 10.091, "b": 7.264, "c": 4.068, "beta": 95.25}, "sites": [["Cu", "4e", 0.25, 0.25, 0], ["B", "4i", 0.0398, 0, 0.3288], ["Se", "4g", 0, 0.2218, 0], ["Se", "4i", 0.2452, 0, 0.3774]], "relaxed_in": "r²SCAN", "starting_structure": "a calculated one from the Alexandria database"}, "values": {"net_doping_per_cm3": [1e+18, 1e+19, 1e+20, 1e+21], "seebeck_coefficient_microvolt_per_K": {"300 K": [12, 12, 11, -9], "600 K": [15, 15, 13, -13], "900 K": [13, 13, 11, -11]}, "seebeck_coefficient_with_scattering_by_density_of_states_microvolt_per_K": {"300 K": [16, 16, 19, 26], "600 K": [27, 27, 28, 29], "900 K": [30, 30, 31, 30]}, "seebeck_coefficient_by_axis_microvolt_per_K": {"best conducting": {"300 K": [15, 15, 14, -6], "600 K": [20, 19, 18, -10], "900 K": [18, 18, 17, -6]}, "second": {"300 K": [-6, -6, -8, -17], "600 K": [-14, -14, -16, -30], "900 K": [-20, -20, -22, -36]}, "third": {"300 K": [16, 16, 15, -6], "600 K": [21, 21, 19, -9], "900 K": [21, 21, 19, -4]}}, "conductivity_over_relaxation_time_1e18_per_ohm_m_s": {"300 K": [130, 130, 120, 120], "600 K": [130, 130, 130, 130], "900 K": [140, 140, 140, 140]}, "conductivity_over_relaxation_time_by_axis_1e18_per_ohm_m_s": {"best conducting": {"300 K": [290, 290, 280, 250], "600 K": [300, 300, 300, 280], "900 K": [320, 320, 320, 310]}, "second": {"300 K": [55, 56, 56, 66], "600 K": [58, 58, 59, 68], "900 K": [61, 61, 62, 70]}, "third": {"300 K": [35, 35, 34, 31], "600 K": [37, 37, 37, 34], "900 K": [40, 40, 40, 38]}}, "undoped_seebeck_coefficient_microvolt_per_K": {"300 K": 12, "600 K": 15, "900 K": 13}, "undoped_seebeck_coefficient_with_scattering_by_density_of_states_microvolt_per_K": {"300 K": 16, "600 K": 27, "900 K": 30}, "undoped_seebeck_coefficient_by_axis_microvolt_per_K": {"best conducting": {"300 K": 15, "600 K": 20, "900 K": 19}, "second": {"300 K": -6, "600 K": -14, "900 K": -20}, "third": {"300 K": 16, "600 K": 21, "900 K": 21}}, "undoped_conductivity_over_relaxation_time_1e18_per_ohm_m_s": {"300 K": 130, "600 K": 130, "900 K": 140}, "undoped_conductivity_over_relaxation_time_by_axis_1e18_per_ohm_m_s": {"best conducting": {"300 K": 290, "600 K": 300, "900 K": 320}, "second": {"300 K": 55, "600 K": 58, "900 K": 61}, "third": {"300 K": 35, "600 K": 37, "900 K": 40}}, "undoped_carriers_of_each_sign_per_cm3": {"300 K": 5.8e+20, "600 K": 6.5e+20, "900 K": 7.7e+20}, "fermi_level_above_the_conduction_band_bottom_eV": {"300 K": [0.35, 0.35, 0.36, 0.46], "600 K": [0.35, 0.35, 0.36, 0.45], "900 K": [0.34, 0.34, 0.35, 0.44]}, "conductivity_mass_in_electron_masses": {"300 K": [0.35, 0.35, 0.36, 0.4], "600 K": [0.37, 0.37, 0.37, 0.42], "900 K": [0.4, 0.4, 0.4, 0.45]}, "seebeck_mass_in_electron_masses": {"300 K": [0.87, 0.88, 0.93, 1.7], "600 K": [1.1, 1.1, 1.1, 1.6], "900 K": [1.2, 1.2, 1.2, 1.4]}, "highest_power_factor_over_relaxation_time_1e10_W_per_m_K2_s": {"300 K": 0.84, "600 K": 2.2, "900 K": 1.6}, "doping_at_that_power_factor_per_cm3": {"300 K": 1e+21, "600 K": 1e+21, "900 K": 1e+21}, "seebeck_coefficient_at_that_power_factor_microvolt_per_K": {"300 K": -9, "600 K": -13, "900 K": -11}, "overlap_of_these_bands_eV": 0.6}, "ground_state": {"method": "r²SCAN", "program": "dft", "energy_above_hull_meV_per_atom": 99, "magnetic_order": "none"}, "notes_on_the_results": {"notes": ["The undoped crystal's own electrons and holes change the coefficient by 10 μV/K or more up to 10²¹ per cm³ at 300 K, up to 10²¹ at 600 K and up to 10²¹ at 900 K, and the second set's often at heavier doping and lower temperature too. Those values, of which some even have their sign reversed, hang on the overlap, and on giving electrons and holes the same relaxation time. r²SCAN can close a real gap.", "The bands have an overlap of 0.60 eV, against an overlap of 0.63 eV without spin–orbit coupling. A narrow gap or an overlap can change much with the method, and these results with it.", "Within 0.3 eV of their bottom, the conduction bands have minima at the zone-boundary point k = (0.5, 0.5, −0.5) (2 valleys). Here k is in the reciprocal axes of the conventional cell. Valleys with a barrier of under 15 meV between them count as one.", "If the real crystal has a gap, even HSE06 may leave it too narrow or closed, since the structure was relaxed without one, which can move the bonds that set it.", "The undoped values hang on the overlap, and the coefficient above all on the assumption that electrons and holes have the same relaxation time.", "The highest power factor is sought among the dopings of 10¹⁷ to 10²¹ per cm³ that give the coefficient the carriers' own sign, and leave the Fermi level within 0.5 eV of the overlap. At 300, 600 and 900 K it is still rising at one of those limits. At 300, 600 and 900 K its coefficient is under 100 μV/K in size, so the carriers' own conduction of heat would leave a poor thermoelectric.", "The remaining notes are on the crystal's structure and ground state.", "Another structure of this formula, one from the Materials Project in space group I-42d, lies 57 meV per atom below the crystal."]}, "run_times": {"this_property": ["r²SCAN+SOC single point with band energies, 3 runs (8 atoms, 360 k-points): from 40 s (bands at 88 k-points) to 60 s (bands at 269 k-points) on 16 vCPUs (Intel Xeon), summing to 2.6 min.", "BoltzTraP2, band interpolation and Boltzmann transport (8 atoms, 4 bands, 619 irreducible k-points): 6 s on 4 vCPUs (AMD EPYC).", "BoltzTraP2, band interpolation and search for valleys (8 atoms, 4 bands, 619 irreducible k-points): 4 s on 4 vCPUs (AMD EPYC).", "Together these used 42 vCPU-minutes."]}}